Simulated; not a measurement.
{"formula": "Er(HSO4)3", "space_group": "P2_1/c", "property": "effective masses", "method": {"name": "r²SCAN without spin–orbit coupling or phonons, as the bare bands' conductivity masses, averaged over each edge's carriers at 300 K", "program": "Our DFT code and BoltzTraP2 26.3.1"}, "notes": ["A carrier's mass is the harmonic mean over directions.", "The distance to the next band is the least at one k-point, among the states within 0.1 eV of the edge.", "A density-of-states mass gives the effective density of states at 300 K, and can lie under the conductivity mass where a band isn't parabolic.", "Real 4f levels, which are left out, can lie within the gap, and then take the place of a band edge.", "Values are capped at 50 mₑ. A heavier mass is only rough, and the interpolation's noise can make it far too light.", "Coordinates of k are in the reciprocal axes of the conventional cell.", "The remaining notes are on the crystal's structure and ground state.", "Er is calculated as trivalent, with its 4f electrons held in the core, so their moment and levels are left out. Its PAW file is pslibrary's, regenerated with an added f projector that was set by agreement with VASP.", "The gap in r²SCAN is usually too narrow, but the 4f levels that are left out, above all Pr's and Tb's, can really lie inside a wide gap, and make the real one narrower still."], "caution": "Some of these results are doubtful; see the notes after them.", "structure": {"cell": {"a": 5.202, "b": 13.547, "c": 13.242, "beta": 110.67}, "sites": [["Er", "4e", 0.2505, 0.1942, 0.4784], ["H", "4e", 0.0188, 0.5039, 0.3881], ["H", "4e", 0.2204, 0.6526, 0.7835], ["H", "4e", 0.3636, 0.578, 0.3097], ["S", "4e", 0.1152, 0.5605, 0.8909], ["S", "4e", 0.2108, 0.6248, 0.4907], ["S", "4e", 0.4508, 0.7019, 0.2274], ["O", "4e", 0.0188, 0.1945, 0.0458], ["O", "4e", 0.0721, 0.6036, 0.7777], ["O", "4e", 0.1273, 0.0865, 0.5838], ["O", "4e", 0.1394, 0.0451, 0.3807], ["O", "4e", 0.1676, 0.5519, 0.393], ["O", "4e", 0.1764, 0.7118, 0.1459], ["O", "4e", 0.2191, 0.5675, 0.5836], ["O", "4e", 0.3331, 0.213, 0.3169], ["O", "4e", 0.3612, 0.607, 0.967], ["O", "4e", 0.4764, 0.7303, 0.8167], ["O", "4e", 0.4725, 0.6704, 0.5011], ["O", "4e", 0.4884, 0.5944, 0.2708]], "relaxed_in": "r²SCAN", "starting_structure": "a calculated one from the Materials Project"}, "values": {"electron_mass_mₑ": 2.1, "electron_masses_by_direction_mₑ": {"at 11° from a": 1.3, "along b": 2.8, "at 11° from the normal to the ab plane": 3.5}, "electron_density_of_states_mass_mₑ": 1.5, "effective_density_of_conduction_states_at_300_K_per_cm3": 4.6e+19, "conduction_bottom_at": "Γ", "distance_to_the_next_conduction_band_eV": 0.0, "hole_mass_mₑ": 30, "hole_masses_by_direction_mₑ": {"at 6° from a": 19, "along b": 32, "at 6° from the normal to the ab plane": "over 50"}, "hole_density_of_states_mass_mₑ": 15, "effective_density_of_valence_states_at_300_K_per_cm3": 1.5e+21, "valence_top_at": "near k = (0.08, 0, −0.5)", "distance_to_the_next_valence_band_eV": 0.0}, "ground_state": {"method": "r²SCAN", "program": "our DFT code", "energy_above_hull_meV_per_atom": 0, "magnetic_order_without_4f_moments": "none"}, "notes_on_the_results": {"notes": ["Holes, whose edge lies at a point near k = (0.08, 0, −0.5): 18.8 mₑ at 6° from a, 31.7 along b and 60 at 6° from the normal to the ab plane, with a harmonic mean of 29.5. Their density-of-states mass, with all bands and valleys, is 15.0 mₑ. At the edge's own wavevector, the next band lies 0.03 eV lower. Among the states within 0.1 eV of the edge, that vertical distance falls to zero.", "The interpolation failed our checks on a uniform k-mesh of 72 points, so these masses are from one of 180, with any finer points near the band edges."], "on_the_method": {"known_error": "We have no test on bands as narrow as its holes', whose masses depend strongly on the functional, and whose real carriers often hop as small polarons."}}, "run_times": {"this_property": ["Our DFT code, r²SCAN single point with band energies, 12 runs (76 atoms, 12 k-points): from 13 s (bands at 1 k-point) to 4.4 min (bands at 320 k-points) on 16 vCPUs (AMD EPYC), summing to 26 min.", "BoltzTraP2, band interpolation and Boltzmann transport, 2 runs (76 atoms, 24 bands): 5 s (160 irreducible k-points) and 8 s (559 irreducible k-points) on 4 vCPUs (AMD EPYC).", "Together these used 7.0 vCPU-hours."]}}